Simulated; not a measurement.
{"formula": "RbI", "space_group": "Fm-3m", "property": "the optical frequencies, with the atoms that move in each", "method": {"name": "lattice dynamics at Γ, starting from the crystal as relaxed in revPBE+D3", "program": "our DFT code", "run_in": "revPBE+D3", "as_run": ["Our DFT code calculated the vibrations at Γ by perturbation theory in revPBE+D3, for the relaxed crystal."], "in_general": "The harmonic frequencies at the zone centre of the primitive cell are calculated in the ground state's own method and magnetic order, for a metal or an insulator. They leave out the longitudinal shift, anharmonicity and the rest of the zone, so they can't show that a crystal is stable. Against 15 or more crystals' measurements, r²SCAN's and HSE06's highest frequency was typically 2 or 3% off, more if soft. Our DFT code gives the force constants, or VASP the forces on displaced atoms, from which our own scripts take them. The scripts impose the crystal's symmetry and the acoustic sum rule, and find the modes."}, "notes": ["Our DFT code calculated the vibrations at Γ by perturbation theory in revPBE+D3, for the relaxed crystal."], "structure": {"cell": {"a": 7.382}, "sites": [["Rb", "4a", 0, 0, 0], ["I", "4b", 0.5, 0.5, 0.5]], "relaxed_in": "revPBE+D3", "starting_structure": "a measured one from the Crystallography Open Database"}, "values": {"lowest_optical_vibration_at_Γ_in_cm⁻¹": 74, "highest_vibration_at_Γ_without_the_longitudinal_shift_in_cm⁻¹": 74}, "notes_on_the_results": {"notes": ["Optical vibrations at Γ in cm⁻¹: 74 (×3). Its kinetic energy is 60% Rb and 40% I. In a polar crystal these are the transverse frequencies.", "Each element's frequency in cm⁻¹, if one of its atoms moved in every primitive cell, all in step, with the other atoms held, as a root mean square over sites and directions: Rb 57 and I 47. The root mean square of all the frequencies at Γ, with the three acoustic ones as zero, is 52 cm⁻¹."]}, "run_times": {"this_calculation": ["Our DFT code, revPBE+D3 DFPT Γ-point phonons with their ground state (2 atoms, 5×5×5 k-mesh): 9 s on 4 vCPUs (Intel Xeon)."]}}